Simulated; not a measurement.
{"material": "amorphous Si₇₀N₁₈B₁₂ at 2.525 g/cm³", "family": "covalent amorphous films", "design": {"base": "Si", "second": "N", "second_percent": 18, "third": "B", "third_percent": 12, "fourth": null, "fourth_percent": 0, "packing": 101}, "nominal_atomic_percent": {"B": 12.0, "N": 18.0, "Si": 70.0}, "method": "One cell of this glass, which learned potentials quenched from the melt and DFT then relaxed. One cell's values scatter about the glass's. Springs hindered gas molecules from forming while it was hot, and where there is Si they also hinder any O from bonding to C or H. The density is an input. So fast a quench leaves far more dangling bonds than a real film has, and the composition may really crystallise or unmix. VASP then calculated the cells in r²SCAN+rVV10 at one k-point, without spin. A cell counts as relaxed if no force is over 0.15 eV/Å. A learned potential proposes how the ions follow a strain or a field, and directions in which it slides are pinned. That can leave one cell's modulus a fifth too high. The moduli are Voigt's averages, an upper bound. Neighbours are counted within 0.4 Å of the sum of their covalent radii but not across four-membered rings, and their means are over the atoms other than hydrogen. The mean bond length averages each kind of bond's median, and leaves out bonds to hydrogen. The formation energy is from the elements' crystals and molecules, whose runs had their own cutoff and k-meshes, with no correction. The electrons' responses are plain r²SCAN's. The spectrum is of independent electrons on a finer mesh, with the empty bands raised by HSE06's shift. The index is at 633 nm, from ε∞ in a finite field, with that spectrum's dispersion. A defect's absorption can pull a cell's index below √ε∞.", "check_against_measurements": {"summary": "Against measurements on deposited films, at their measured densities, this method's mean error, and its root-mean-square error in a change, were: Young's modulus 15% high and 31% (9 cases, and 4 with no value); index 31% high and 76% (10 cases, and 7 with no value); dielectric constant κ 4% low and 23% (13 cases, and 1 with no value). Over amorphous materials of all sorts, they were 1% high and 2% for 50 bond lengths, and 1% high and 13% for 53 coordination numbers. The index did no better than predicting no change. No formation energy or thermal conductivity was compared.", "properties": {"Young's modulus": {"bar": "missed, with an error in a change of 31%, against a bar of 22% and 143% for predicting no change", "least_change_taken_as_resolved": "37%"}, "dielectric constant κ": {"bar": "missed, with an error in a change of 23%, against a bar of 15% and 40% for predicting no change", "least_change_taken_as_resolved": "27%"}, "mean bond length": {"bar": "missed, with an error in a change of 2.7% among films, against a bar of 2% and 22% for predicting no change", "least_change_taken_as_resolved": "4%"}, "mean coordination number": {"bar": "missed, with an error in a change of 13% (15% among films), against a bar of 10% and 69% for predicting no change", "least_change_taken_as_resolved": "17%"}}, "failed": {"refractive index": "an error in a change of 76%, against a bar of 3.5% and 18% for predicting no change"}}, "doubts": ["Its gap in r²SCAN is under 0.25 eV on the spectrum's finer mesh, and defect levels often inflate such a cell's ε∞, which here is 15.2."], "atoms_in_the_cell": {"B": 12, "N": 18, "Si": 70}, "density_g_per_cm3": 2.525, "youngs_modulus_gpa": 141.496, "mean_coordination": 3.9, "mean_bond_length_angstrom": 2.105, "formation_energy_ev_per_atom": -0.038, "pressure_gpa": 1.743, "bulk_modulus_gpa": 102.44, "shear_modulus_gpa": 55.716, "electronic_dielectric_constant": 15.233, "hse06_gap_between_levels_at_gamma_ev": 0.633, "failures": [], "structure_from_the_learned_potential": {"cubic_cell_side_angstrom": 11.558, "positions_angstrom": {"B": [[8.943, 3.917, 11.547], [9.417, 6.692, 1.063], [9.873, 5.453, 11.463], [5.571, 7.045, 3.541], [6.196, 2.421, 10.512], [4.946, 7.984, 4.711], [7.37, 3.316, 11.296], [4.365, 1.64, 7.502], [1.329, 11.403, 4.675], [6.979, 7.732, 2.929], [4.806, 5.657, 2.966], [7.581, 3.915, 1.306]], "N": [[1.867, 9.559, 10.662], [0.269, 1.835, 7.682], [1.644, 4.622, 8.094], [9.342, 0.185, 4.012], [1.423, 3.5, 5.604], [1.949, 0.853, 9.763], [9.048, 5.156, 8.038], [2.959, 2.042, 7.446], [5.103, 10.365, 8.714], [10.212, 4.279, 3.156], [8.267, 4.906, 5.294], [4.626, 8.891, 10.97], [4.837, 0.592, 6.64], [10.281, 3.252, 5.901], [0.455, 10.4, 4.056], [9.362, 11.543, 1.296], [0.43, 0.944, 5.066], [2.68, 11.07, 5.102]], "Si": [[1.76, 3.499, 3.876], [2.992, 8.566, 0.06], [9.417, 3.525, 7.477], [4.205, 9.202, 7.752], [2.22, 0.375, 1.38], [5.872, 11.079, 3.763], [8.148, 11.478, 6.888], [8.889, 0.304, 11.164], [10.739, 11.293, 4.837], [7.81, 5.621, 6.868], [10.894, 2.677, 8.909], [5.938, 5.21, 1.331], [2.543, 9.706, 6.239], [0.823, 10.315, 7.671], [4.938, 9.122, 3.007], [5.062, 6.217, 9.437], [0.997, 4.088, 9.598], [10.089, 2.254, 11.016], [2.359, 6.268, 0.602], [7.423, 6.995, 1.045], [4.211, 5.16, 11.281], [9.195, 4.926, 1.887], [5.914, 2.536, 8.538], [9.165, 9.836, 1.127], [8.099, 8.213, 9.47], [6.852, 9.249, 1.498], [3.339, 7.079, 7.974], [7.6, 2.214, 6.941], [7.226, 3.477, 4.902], [5.095, 4.317, 4.402], [8.592, 8.514, 3.906], [3.232, 7.55, 5.525], [4.128, 0.462, 5.048], [10.272, 8.172, 2.216], [5.869, 4.759, 7.837], [6.532, 0.523, 11.201], [5.931, 10.937, 7.285], [1.445, 7.012, 4.189], [9.454, 1.139, 2.593], [2.72, 5.56, 2.841], [4.842, 10.555, 10.414], [0.415, 9.328, 9.734], [7.553, 2.503, 2.697], [7.771, 7.904, 7.172], [8.015, 10.75, 4.615], [4.03, 1.815, 1.707], [6.098, 7.929, 10.737], [2.576, 11.178, 10.789], [2.178, 2.396, 10.589], [0.811, 8.985, 3.106], [11.274, 2.875, 2.781], [4.161, 5.191, 6.344], [0.193, 2.366, 6.033], [2.794, 9.703, 2.064], [5.905, 8.823, 6.19], [0.567, 2.09, 0.754], [11.471, 7.11, 9.387], [4.354, 2.89, 11.233], [9.957, 4.626, 4.878], [0.326, 5.662, 11.13], [2.512, 3.686, 6.933], [11.329, 6.43, 5.704], [1.138, 6.235, 7.682], [9.726, 8.174, 5.957], [9.656, 9.8, 10.346], [1.686, 0.943, 8.075], [10.204, 10.307, 6.816], [6.097, 0.85, 1.917], [9.333, 6.133, 9.525], [3.791, 2.459, 3.882]]}}, "structure_relaxed_by_dft": {"cubic_cell_side_angstrom": 11.558, "positions_angstrom": {"B": [[9.013, 4.005, 11.538], [9.443, 6.759, 1.119], [10.01, 5.523, 0.045], [5.629, 6.953, 3.631], [6.191, 2.45, 10.468], [4.981, 7.913, 4.803], [7.27, 3.351, 11.344], [4.35, 1.664, 7.505], [1.345, 11.395, 4.661], [6.984, 7.722, 3.001], [4.827, 5.627, 2.965], [7.594, 4.024, 1.238]], "N": [[1.895, 9.508, 10.62], [0.256, 1.819, 7.661], [1.671, 4.641, 8.1], [9.349, 0.217, 3.968], [1.393, 3.506, 5.598], [1.911, 0.81, 9.745], [9.002, 5.136, 7.995], [2.94, 2.039, 7.446], [5.142, 10.392, 8.703], [10.18, 4.271, 3.16], [8.236, 4.918, 5.255], [4.687, 8.933, 10.997], [4.827, 0.62, 6.632], [10.265, 3.255, 5.887], [0.461, 10.405, 4.04], [9.422, 0.027, 1.234], [0.439, 0.944, 5.049], [2.686, 11.018, 5.109]], "Si": [[1.74, 3.547, 3.87], [3.03, 8.56, 0.061], [9.407, 3.504, 7.462], [4.258, 9.211, 7.756], [2.19, 0.316, 1.374], [5.86, 11.111, 3.767], [8.18, 11.511, 6.869], [8.885, 0.317, 11.105], [10.746, 11.303, 4.799], [7.749, 5.624, 6.83], [10.914, 2.699, 8.889], [5.924, 5.293, 1.289], [2.571, 9.688, 6.268], [0.804, 10.262, 7.671], [4.95, 9.107, 3.133], [4.914, 6.211, 9.388], [1.021, 4.065, 9.597], [10.059, 2.28, 10.96], [2.43, 6.286, 0.638], [7.426, 7.08, 1.026], [4.218, 5.123, 11.274], [9.191, 4.977, 1.914], [5.89, 2.562, 8.484], [9.283, 9.87, 1.118], [8.054, 8.171, 9.481], [6.941, 9.276, 1.62], [3.173, 7.243, 8.142], [7.6, 2.219, 6.906], [7.23, 3.46, 4.852], [5.103, 4.227, 4.34], [8.592, 8.554, 3.961], [3.304, 7.341, 5.7], [4.121, 0.471, 5.044], [10.291, 8.218, 2.286], [5.806, 4.797, 7.789], [6.547, 0.538, 11.154], [5.959, 10.996, 7.282], [1.478, 7.037, 4.303], [9.501, 1.174, 2.546], [2.736, 5.601, 2.892], [4.853, 10.603, 10.393], [0.402, 9.259, 9.741], [7.572, 2.508, 2.611], [7.739, 7.892, 7.176], [8.004, 10.804, 4.6], [3.992, 1.76, 1.675], [6.047, 7.854, 10.684], [2.569, 11.148, 10.779], [2.165, 2.359, 10.577], [0.851, 8.952, 3.164], [11.294, 2.888, 2.766], [4.149, 5.099, 6.247], [0.173, 2.359, 6.012], [2.82, 9.658, 2.07], [5.945, 8.92, 6.154], [0.542, 2.084, 0.733], [11.429, 7.013, 9.486], [4.331, 2.854, 11.218], [9.934, 4.631, 4.88], [0.445, 5.595, 11.198], [2.49, 3.682, 6.917], [11.291, 6.412, 5.714], [1.042, 6.214, 7.7], [9.706, 8.162, 6.007], [9.64, 9.788, 10.324], [1.675, 0.926, 8.053], [10.205, 10.313, 6.784], [6.096, 0.843, 1.876], [9.256, 6.066, 9.485], [3.736, 2.423, 3.833]]}}, "run_times": ["melt and quenches on learned NEPs in LAMMPS, and an anneal on PET-MAD-S 1.6, 6 runs (100 atoms): 3,446 to 3,553 s each on 4 vCPUs (AMD EPYC).", "r²SCAN+rVV10 relaxation in VASP, 6 runs (100 atoms): 480 to 857 s each on 16 vCPUs (AMD EPYC, Intel Xeon).", "r²SCAN response to a field in VASP, with no result, 2 runs: 76 to 90 s each on 16 vCPUs (AMD EPYC).", "r²SCAN+rVV10 elastic constants in VASP, 6 runs (100 atoms): 993 to 1,242 s each on 16 vCPUs (AMD EPYC).", "HSE06 levels in VASP, 4 runs (100 atoms): 100 to 196 s each on 16 vCPUs (AMD EPYC, Intel Xeon).", "r²SCAN optical spectrum in VASP, 4 runs (100 atoms): 436 to 765 s each on 16 vCPUs (AMD EPYC, Intel Xeon).", "r²SCAN response to a field in VASP, 2 runs (100 atoms): 2,138 to 3,204 s each on 16 vCPUs (AMD EPYC).", "r²SCAN+rVV10 force constants in VASP, 2 runs (100 atoms): 914 to 936 s each on 16 vCPUs (AMD EPYC)."]}